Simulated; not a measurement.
{"formula": "GaBr3", "space_group": "P2_1/c", "property": "the formation energy and the cohesive energy", "method": {"name": "the RPA on formation and cohesion, starting from the crystal as relaxed in r²SCAN+rVV10", "program": "VASP 6.6.1", "as_run": ["VASP calculated the energy by the RPA, with exact exchange, on r²SCAN's orbitals, for the structure that r²SCAN+rVV10 relaxed, and moved no atom."], "by_quantity": ["formation energy, cohesive energy: RPA"], "in_general": "Exact exchange plus correlation in the random-phase approximation (RPA), on r²SCAN's orbitals, for the relaxed crystal, its elements and most free atoms, without vibrations. It takes metals and magnets. In our tests it missed 41 measured formation enthalpies by 0.05 eV per atom on average, and r²SCAN by 0.07. Twelve light insulators' cohesive energies were 0.1 to 0.4 eV per atom below the measurements in Goldzak et al. (2022). VASP gives the exchange and correlation energies. In a second check, our DFT code repeats them for the crystal and most elements, but no free atom. Our own scripts combine and extrapolate runs with several cutoffs, k-meshes, boxes and frozen cores.", "caveats": ["The error is judged from the changes with the k-mesh and from tests against a second program. The cohesive energy's error also has an allowance for the free atoms, which is largest, and partly a guess, for an open d shell. Both errors leave out the RPA's own error.", "The RPA's orbitals, r²SCAN's and not PBEsol's, were chosen here partly because they matched measured energies and volumes slightly better, in tests that may have included this crystal."]}, "notes": ["VASP calculated the energy by the RPA, with exact exchange, on r²SCAN's orbitals, for the structure that r²SCAN+rVV10 relaxed, and moved no atom.", "The exact exchange has a correction for the frozen outer core of Ga, from separate runs with and without those shells in the valence.", "The error is judged from the changes with the k-mesh and from tests against a second program. The cohesive energy's error also has an allowance for the free atoms, which is largest, and partly a guess, for an open d shell. Both errors leave out the RPA's own error. Between two forms of one formula the elements cancel, which usually leaves an error of 0.01 to 0.025 eV per atom. The calculations went as far as 12 k-points for GaBr₃, with reduced cutoffs on the finest mesh."], "values": {"formation_energy_by_the_RPA_in_eV_per_atom": -0.96, "cohesive_energy_by_the_RPA_in_eV_per_atom": 2.51}, "structure": {"cell": {"a": 8.793, "b": 5.536, "c": 10.9, "beta": 107.8}, "sites": [["Ga", "4e", 0.2019, 0.0016, 0.0498], ["Br", "4e", 0.0008, 0.7271, 0.3831], ["Br", "4e", 0.3307, 0.2447, 0.4516], ["Br", "4e", 0.3318, 0.7506, 0.712]], "relaxed_in": "r²SCAN+rVV10", "starting_structure": "a measured one from the Crystallography Open Database"}, "notes_on_the_results": {"notes": ["Formation energy by the RPA: −0.96 ± 0.03 eV per atom, from α-Ga (space group Cmce) and solid Br₂ (space group Cmce), whose energies were found beforehand. Solid Ga and Br are as r²SCAN+rVV10 relaxed them.", "r²SCAN+rVV10 itself gives a formation energy of −0.912 eV per atom.", "Cohesive energy by the RPA: 2.51 ± 0.05 eV per atom, from free atoms, without zero-point motion. For comparison, it gives 2.72 for α-Ga and 1.17 for solid Br₂, in eV per atom.", "r²SCAN+rVV10 itself gives a cohesive energy of 2.78 eV per atom. On the same structure as the RPA, exact exchange alone gives 1.6 eV per atom. All of these leave out spin–orbit coupling, which lowers a free atom of Br, whose shell is open. That alone would make a measured cohesive energy lower, by up to about 0.13 eV per atom."], "on_the_method": {"uncertainty_of_the_calculation": {"formation energy": "0.03 eV per atom", "cohesive energy": "0.05 eV per atom"}}}, "run_times": {"this_calculation": ["Choice of k-meshes: 2 s on 4 vCPUs (AMD EPYC).", "VASP, r²SCAN ground state, 4 runs (16 atoms): from 49 s (6 k-points) to 7.9 min (6×6×6 k-mesh) on 16 vCPUs, summing to 11 min.", "VASP, RPA@r²SCAN total energy with its ground state (16 atoms, 2 k-points, 540 eV cutoff, all bands, 360 eV response cutoff): 5.7 h on 32 vCPUs (Intel Xeon).", "VASP, EXX@r²SCAN energy with its ground state, 2 runs (16 atoms, 2 k-points): 73 to 74 s each on 16 vCPUs (Intel Xeon).", "VASP, RPA@r²SCAN total energy at reduced cutoffs with its ground state (16 atoms, 2 k-points, 400 eV cutoff, bands to 220 eV, 150 eV response cutoff): 16 min on 16 vCPUs (Intel Xeon).", "VASP, RPA@r²SCAN total energy at reduced cutoffs with its ground state, 2 runs (16 atoms, 400 eV cutoff, bands to 220 eV, 150 eV response cutoff): 28 min (6 k-points) and 1.8 h (12 k-points) on 32 vCPUs (AMD EPYC).", "Together these used 266 vCPU-hours."]}}